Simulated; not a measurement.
{"formula": "Ag2RuO2F4", "space_group": "C2/m", "property": "surface energy and band edges", "of": {"face": "(1 1 0)", "termination": "F, with Ag at 0.20 Å beneath it as cut"}, "method": {"name": "r²SCAN+rVV10 on a slab, with HSE06 for the band edges that are marked so", "program": "dft", "known_error": "In our tests on ten faces, ionisation energies were on average 0.4 eV off in HSE06 and 0.8 in r²SCAN, and up to 1.1 and 1.7 too low (MgO), and seven faces' affinities 0.3 and 0.4 eV off on average, and up to 0.9 and 1.2; the surface energy is untested."}, "notes": ["The cut breaks 7.6 Ag–F (2.40 Å) bonds per nm², besides 7.6 Ag–O (2.90 Å) contacts, for the two new faces together.", "The slab is bare and stoichiometric. A learned potential (PET-OMat) chose its cut and starting positions, from which r²SCAN+rVV10 relaxed it, with its middle held. A reconstruction may have been missed.", "The remaining notes are on the crystal's structure and ground state.", "r²SCAN+rVV10 puts Cu's and Ag's filled d levels too high, so such a compound's gap is typically 1 to 2 eV too narrow, and can close."], "structure": {"cell": {"a": 9.376, "b": 5.679, "c": 5.344, "beta": 120.64}, "sites": [["Ag", "4i", 0.2743, 0, 0.7592], ["Ru", "2a", 0, 0, 0], ["O", "4i", 0.1954, 0, 0.3129], ["F", "8j", 0.0737, 0.2443, 0.8294]], "relaxed_in": "r²SCAN+rVV10", "starting_structure": "a calculated one from the Alexandria database", "slab": {"atoms": 45, "thickness_A": 23.2, "surface_cell": {"a": 5.34, "b": 5.75, "gamma": 120.9}}}, "values": {"surface_energy_J_per_m2": 0.32, "ionisation_energy_eV": 6.6, "electron_affinity_eV": 5.7, "ionisation_energy_hse06_eV": 7.49, "electron_affinity_hse06_eV": 5.53, "gap_at_face_eV": 0.9, "tensile_surface_stress_averaged_over_directions_N_per_m": -0.4, "outer_atoms_move_out_from_slab_middle_A": {"F": -0.17}}, "ground_state": {"method": "r²SCAN+rVV10", "program": "dft", "energy_above_hull_meV_per_atom": 48, "magnetic_order": "none"}, "notes_on_the_results": {"notes": ["The band edges in HSE06 rest on its gap for the crystal, of 1.97 eV. In our tests on eight semiconductors of Ru or Ir, HSE06's gaps were 0.3 eV wider than measured on average, and r²SCAN's were the nearer in six."]}, "run_times": {"this_property": ["The learned potential PET-OMat, first guess at the structure, which DFT may not use (9 atoms): 10 s on 4 vCPUs (AMD EPYC).", "The learned potential PET-OMat, screening and relaxations of candidate slabs, 3 runs (at most 128 atoms): from 55 s (1 face) to 5.7 min (13 faces) on 16 vCPUs (Intel Xeon), summing to 8.6 min.", "r²SCAN+rVV10 relaxation in a fixed cell, 6 runs (cell with vacuum): from 15 s (27 atoms, 16 k-points, 8 steps) to 56 s (45 atoms, 20 k-points, 10 steps) on 16 vCPUs, summing to 3.2 min.", "r²SCAN+rVV10 single point, 6 runs (cell with vacuum): from 9 s to 41 s (both of those: 27 atoms, 30 k-points) on 16 vCPUs, summing to 2.4 min.", "r²SCAN+rVV10 single point, 6 runs: from 20 s (9 atoms, 200 k-points) to 35 s (27 atoms, 9 k-points, cell with vacuum) on 4 vCPUs (Intel Xeon), summing to 2.7 min.", "r²SCAN+rVV10 single point with band energies, 3 runs (45 atoms, cell with vacuum): from 27 s (25 k-points, bands at 24 k-points) to 1.9 min (30 k-points, bands at 38 k-points) on 16 vCPUs, summing to 3.7 min.", "r²SCAN+rVV10 single point with band energies, 2 runs (9 atoms, bands at 1 k-point): 13 s (5×5×5 k-mesh) and 14 s (150 k-points) on 4 vCPUs (Intel Xeon).", "HSE06 single point with band energies (9 atoms, 5×5×5 k-mesh, bands at 4 k-points): 22 s on 16 vCPUs (Intel Xeon).", "HSE06 single point, 3 runs (27 atoms, 9 k-points, cell with vacuum): 21 s to 2.0 min each on 16 vCPUs, summing to 2.8 min.", "Together these used 5.8 vCPU-hours.", "These runs were for 3 cuts of its faces together."]}}